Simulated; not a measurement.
{"formula": "Na2LiTiF6", "space_group": "P2_1/c", "property": "refractive index and optical absorption", "method": {"name": "r²SCAN+U by independent particles, moved to HSE06's gap, without excitons, local fields, phonons or spin–orbit coupling", "program": "dft", "known_error": "We have no test on magnets, and in our tests on 54 other crystals with direct gaps over 1.2 eV, it missed the refractive index measured below the gap by 3% on average."}, "notes": ["In a magnet one shift for all transitions is crude, and those within an ion's own shell, which colour many such crystals, are missing.", "The onsets share the error of HSE06's gap. In our tests on 44 magnetic insulators of 3d metals, HSE06 missed the measured gap, mostly an edge of absorption, by 0.7 eV on average, and was usually too wide.", "The remaining notes are on the crystal's structure and ground state.", "In our tests on five chlorides and bromides, the gap in r²SCAN with a U was up to 1.5 eV too narrow. We have tested no fluoride, whose gap may be several eV too narrow.", "r²SCAN+U can choose the wrong magnetic order, or give one to a crystal that really has none.", "A U can give moments to a compound with one d electron that really has none, as it does the metal SrVO₃, and VO₂, whose ions really pair."], "caution": "Some of these results are doubtful; see the notes after them.", "values": {"refractive_index_at_long_wavelengths": 1.44, "electronic_permittivity": 2.08, "refractive_index_at_589_nm": 1.45, "birefringence_at_long_wavelengths": 0.009, "birefringence_at_589_nm": 0.009, "abbe_number": 75, "onset_of_direct_absorption_at_1_per_μm_eV": 8.02, "onset_above_band_gap_eV": 4.68, "onset_of_direct_absorption_at_10_per_μm_eV": 8.1, "direct_absorption_at_589_nm_per_μm": 0, "efficiency_of_an_ideal_solar_cell_0.5_μm_thick_by_direct_absorption_percent": 0.2}, "structure": {"cell": {"a": 5.347, "b": 5.503, "c": 9.265, "beta": 123.58}, "sites": [["Na", "4e", 0.2263, 0.0604, 0.7434], ["Li", "2a", 0, 0, 0], ["Ti", "2d", 0.5, 0, 0.5], ["F", "4e", 0.1466, 0.2003, 0.4478], ["F", "4e", 0.2533, 0.7121, 0.4409], ["F", "4e", 0.3556, 0.0351, 0.2513]], "relaxed_in": "r²SCAN+U (U = 1.4 eV on Ti)", "starting_structure": "a calculated one from the Open Quantum Materials Database"}, "ground_state": {"method": "r²SCAN+U", "program": "dft", "energy_above_hull_meV_per_atom": 4, "magnetic_order": "ferromagnetic", "kind_of_order_is_decided_in_this_method": false}, "notes_on_the_results": {"notes": ["Every transition is moved up by 1.30 eV, which makes the least direct gap 3.37 eV, as in HSE06. The band gap in HSE06 is 3.34 eV, and without phonons nothing is absorbed between the two.", "The transition across r²SCAN+U's least direct gap, at Γ, is forbidden or nearly so: its Kane energy 2|p|²/m is under 0.01 eV. No transition at that point up to 3.0 eV higher has a mean Kane energy of 1 eV.", "Direct absorption that is under 1 per μm, but can still matter in a thick piece, begins at the least direct gap of 3.37 eV.", "Some polarisation reaches 1 per μm at 3.43 eV, but from 3.46 to 8.01 eV none does, and only at 8.04 eV do they all. The first polarisation lies at 52° from a and the last at 14° from a, 66° apart. In between, the strongest absorption falls back to 0.00 per μm, at 3.68 eV.", "Up to 10 eV, the mean ε₂, smoothed by 0.1 eV, has a peak of 1.2 at 8.8 eV.", "A weaker band lies below the main absorption, and the onset at 1 per μm may be either's.", "The remaining notes are on the crystal's structure and ground state.", "The magnetic order is undecided, since the lowest states are too close to rank with confidence.", "The gap depends on the order: in r²SCAN+U and on the same k-points, another state, with opposed spins and no net moment, has a gap that is 0.05 eV wider."]}, "run_times": {"this_property": ["HSE06 single point with band energies (20 atoms, 36 k-points, bands at 6 k-points, spin-polarised): 2.1 min on 16 vCPUs (Intel Xeon).", "r²SCAN+U single point with independent-particle optics (20 atoms, 168 k-points, 84-point k-mesh for the optics, 139 bands, k·p interpolation between the k-points, spin-polarised): 68 s on 16 vCPUs (Intel Xeon).", "r²SCAN+U single point with independent-particle optics (20 atoms, 168 k-points, 1 k-point for the optics, 38 empty bands, spin-polarised): 42 s on 16 vCPUs (Intel Xeon).", "Together these used 63 vCPU-minutes."]}}